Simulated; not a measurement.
{"formula": "Sc6Ag3Zn", "space_group": "P2_1/m", "property": "relaxed structure and formation energy", "method": {"name": "r²SCAN", "program": "dft", "known_error": "On alloys and other crystals with few anions or none in our tests, it missed measured formation enthalpies by 0.05 eV per atom and volumes by 1.5% on average. Its competing phases and elements may have used any of our builds. Put on one zero, their energies agreed within 0.13 meV per atom in nine of ten, but about one magnetic run in fifty ended in another state."}, "notes": ["The hull is built from a list of measured and predicted phases of these elements, in the same method. Most of those were relaxed by a learned potential and then loosely by DFT, which in a few left the potential's cell as it was.", "In our tests the cohesive energies of 22 transition metals missed by 0.4 eV per atom on average, and a compound carries its elements' errors in proportion.", "The states at the Fermi level are averaged over about 0.1 eV.", "A label such as Sc1 counts that element's sites, in the structure's order.", "The formation energy is relative to hcp Sc (ferromagnetic in r²SCAN, unlike the real metal; the moments lower that metal by about 40 meV per Sc atom), fcc Ag and hcp Zn.", "Our list of phases has no other structure of this formula, so none was compared."], "values": {"formation_energy_eV_per_atom": -0.202, "energy_above_hull_meV_per_atom": 51, "cohesive_energy_eV_per_atom": 3.63, "band_gap_eV": 0.0, "states_at_fermi_level_per_eV_per_atom": 0.79, "unenhanced_sommerfeld_coefficient_mJ_per_K2_per_mol_of_atoms": 1.86, "density_g_per_cm3": 5.34, "volume_Å3_per_atom": 20.48, "magnetic_order": "none", "dimensions_of_bonding": 3, "is_polar": false, "nearest_neighbours_Å": {"Sc–Ag": 2.76, "Sc–Zn": 2.76}, "neighbours": {"Sc1": "7 Ag at 2.84 to 3.29 Å and 5 Sc at 3.17 to 3.29 Å [anticuboctahedron]", "Sc2": "4 Ag (1 at 2.85, 1 at 3.03 and 2 at 3.09 Å), 3 Zn (2 at 2.91 and 1 at 3.04 Å) and 7 Sc at 3.14 to 3.44 Å", "Sc3": "4 Ag (1 at 2.93, 2 at 3.07 and 1 at 3.45 Å) and 8 Sc at 3.06 to 3.44 Å", "Sc4": "4 Ag (1 at 2.76, 2 at 2.95 and 1 at 3.42 Å), 1 Zn at 2.77 Å and 7 Sc at 3.06 to 3.63 Å", "Sc5": "3 Zn (1 at 2.81 and 2 at 2.90 Å), 4 Ag (1 at 2.88, 2 at 3.10 and 1 at 3.66 Å) and 7 Sc at 3.14 to 3.39 Å", "Sc6": "1 Zn at 2.76 Å, 5 Ag at 2.78 to 3.06 Å and 6 Sc at 3.18 to 3.63 Å", "Ag1": "8 Sc at 2.76 to 3.29 Å and 3 Ag (2 at 3.12 and 1 at 3.13 Å)", "Ag2": "11 Sc at 2.93 to 3.66 Å and 1 Ag at 3.13 Å [distorted anticuboctahedron]", "Ag3": "9 Sc at 2.88 to 3.45 Å and 2 Ag at 3.12 Å", "Zn": "8 Sc at 2.76 to 3.04 Å"}, "shortest_distances_of_other_pairs_Å": {"Ag–Zn": 3.47, "Zn–Zn": 3.56}, "lowest_mixture_of_other_formulas": [{"formula": "Sc2Ag", "space_group": "Fd-3m", "share_of_atoms": 0.45, "formation_energy_eV_per_atom": -0.195, "structure_is_from": "Alexandria"}, {"formula": "Sc4Ag3Zn", "space_group": "P4/mmm", "share_of_atoms": 0.4, "formation_energy_eV_per_atom": -0.303, "structure_is_from": "Alexandria"}, {"formula": "Sc2Zn", "space_group": "Pnma", "share_of_atoms": 0.15, "formation_energy_eV_per_atom": -0.295, "structure_is_from": "OQMD"}], "energy_above_that_mixture_meV_per_atom": 51}, "structure": {"cell": {"a": 8.268, "b": 4.884, "c": 10.778, "beta": 109.72}, "sites": [["Sc", "2e", 0.0141, 0.25, 0.4043], ["Sc", "2e", 0.2549, 0.25, 0.0067], ["Sc", "2e", 0.3791, 0.25, 0.3454], ["Sc", "2e", 0.3791, 0.25, 0.6291], ["Sc", "2e", 0.6481, 0.25, 0.1747], ["Sc", "2e", 0.835, 0.25, 0.8197], ["Ag", "2e", 0.1108, 0.25, 0.7268], ["Ag", "2e", 0.7319, 0.25, 0.5307], ["Ag", "2e", 0.9667, 0.25, 0.1213], ["Zn", "2e", 0.5503, 0.25, 0.8984]], "relaxed_in": "r²SCAN", "before_relaxation": {"source": "a calculated one from the Alexandria database", "space_group": "P2_1/m", "cell": {"a": 8.298, "b": 4.915, "c": 10.8, "beta": 109.83}, "sites": [["Sc", "2e", 0.0209, 0.25, 0.4059], ["Sc", "2e", 0.2561, 0.25, 0.0086], ["Sc", "2e", 0.377, 0.25, 0.3434], ["Sc", "2e", 0.3867, 0.25, 0.6306], ["Sc", "2e", 0.649, 0.25, 0.1802], ["Sc", "2e", 0.8342, 0.25, 0.8192], ["Ag", "2e", 0.113, 0.25, 0.7249], ["Ag", "2e", 0.7311, 0.25, 0.5293], ["Ag", "2e", 0.9649, 0.25, 0.1194], ["Zn", "2e", 0.5498, 0.25, 0.9031]]}}, "notes_on_the_results": {"notes": ["DFT reaches this structure both by itself and after a learned potential has taken the relaxation's first steps. No distortion of lower symmetry was looked for, except any that an order of spins or orbitals brings, so the crystal may be unstable against one.", "No lower state came from starting with parallel or opposed spins."]}, "run_times": {"relaxation_and_ground_state": ["The learned potential PET-MAD, first guess at the structure, which DFT may not use (20 atoms): 14 s on 4 vCPUs (AMD EPYC).", "r²SCAN single point, 2 runs (20 atoms, 24 k-points, spin-polarised): 33 to 35 s each on 4 vCPUs (AMD EPYC).", "r²SCAN single point, 12 runs (20 atoms): from 10 s (96 k-points, light settings) to 77 s (96 k-points, spin-polarised, light settings) on 16 vCPUs, summing to 7.8 min.", "r²SCAN relaxation, 2 runs (20 atoms): 13 s (36 k-points, 4 steps) and 64 s (96 k-points, 7 steps) on 16 vCPUs (Intel Xeon).", "r²SCAN single point with band energies (20 atoms, 120 k-points, bands at 180 k-points): 57 s on 16 vCPUs (Intel Xeon).", "Together these used 2.8 vCPU-hours."]}}